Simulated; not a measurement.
{"title": "On ZnF₂(110), one Zn atom takes 2 Cl in exchange for the surface's halide", "sort": "ligand exchange", "process": "A model of a step in thermal atomic layer etching. Materials and reagents are varied systematically, so this pair needn't be a known or workable etch.", "surface": "ZnF₂(110). The reacting atom is one of the top Zn atoms, chosen for its low coordination. It starts with 5 F as neighbours, of which no F is terminal.", "notation": "Each energy is that of its equation's right side less the left, so it's negative where energy is released. What isn't in square brackets is a gas.", "series": [{"series": "On fluorides and fluorinated surfaces, a metal atom takes 2 Cl in exchange for the surface's halide", "what_changes": "the surface", "here": "ZnF₂(110)"}, {"series": "On surfaces of ZnF₂, a metal atom takes 2 Cl in exchange for the surface's halide", "what_changes": "the face or the site", "here": "ZnF₂(110)"}, {"series": "On the (110) face of a rutile difluoride, a metal atom takes 2 Cl in exchange for the surface's halide", "what_changes": "the compound", "here": "ZnF₂"}, {"series": "On ZnF₂(110), one Zn atom takes 2 of an anionic ligand in exchange for the surface's halide", "what_changes": "the ligand", "here": "Cl"}, {"series": "On ZnF₂(110), one Zn atom takes one Cl after another", "what_changes": "their number", "here": 2}, {"series": "On fluorides and fluorinated surfaces, a metal atom takes as many Cl as its valence", "what_changes": "the surface", "here": "ZnF₂(110)"}], "method": {"slab": "The slab was cut from the crystal, at r²SCAN+rVV10's lattice, as a stoichiometric and nonpolar one whose ending the learned potential PET-MAD chose. Both its sides were relaxed in r²SCAN+rVV10 before its lowest atoms were held. For this record DFT relaxed all but the 40 held atoms of the slab's 144 (Zn₄₈F₉₆), in a periodic cell of 13.24 by 14.13 Å at 62° (1.65 nm²) that is 30 Å high.", "dft": "Plane-wave PAW DFT in our DFT code, with a cutoff of 570 eV (around which the plane waves fade out), the Γ point alone, Gaussian smearing of 0.02 eV and a dipole correction. Each gas is one molecule in a box, at the same cutoff. Structures were converged on r²SCAN+rVV10's own forces, to 0.03 eV/Å unless a doubt says otherwise, by our optimiser, in which a learned potential only chooses the next point. Each energy is then a single point with a search for lower electronic states, magnetic ones included. The values in HSE06-D3(BJ), rev-vdW-DF2, RPBE and ωB97M-V are such single points on r²SCAN+rVV10's structures, and not those methods' own minima or saddles. RPBE has no dispersion term, so can put a state that dispersion binds, as it does a large adsorbed molecule, far too high.", "search": "Each changed surface was searched with the potential PET-MAD-S 1.6, learned from r²SCAN without spin, with D3(BJ) added, in 144 to 624 relaxations from random starts, short hot dynamics, ligands placed anew and hops of anions. Only forms in which every ligand is whole and bonded to the reacting atom, and no other metal atom has moved by over 1.6 Å, were counted. Those counts include a deeper search, from new starts and with more moves of anions, for the surface with 2 Cl on its Zn atom and 2 F fewer and the surface without its Zn atom and 2 F. The vacancy was also searched without the limit on moves. Molecules' shapes and spins were searched with the learned potential OrbMol-v2. DFT relaxed the lowest one or few of each, and its own lowest is given. A lower form may exist.", "crystal": "The bulk crystal is ZnF₂ in the space group P4_2/mnm, relaxed in r²SCAN+rVV10, with a 5×5×7 mesh of k-points."}, "known_errors": ["This sort missed our check against the temperatures at which chlorosilanes and TiCl₄ begin to etch fluoride powders, which tests only an order. Over 17 cases, the energy of an atom's whole removal from one flat face in r²SCAN+rVV10 put 28 of 38 like pairs (74%) in the measured order, where the mark was 75% and chance gives 50%. Those cases rest on seven slabs, and no other ligand or sort of surface was tested.", "A search with twice the effort and another seed led DFT to a form of one of the changed surfaces over 0.1 eV lower in 11 of 46 repeated cases (by up to 1.33 eV). Those repeats were made without any deeper search. On halides, slabs with 1.5 to 2.1 times the atoms changed 12 cases' energies by 0.076 eV on average (2.1% of their mean size), and by at most 0.22. VASP, on the same structures and where it found the same total moments, changed 26 cases' energies by 0.035 eV on average (1.3% of their mean size), and by at most 0.18. A finer k-mesh changed 24 cases' energies by 0.007 eV on average (0.2% of their mean size), and by at most 0.08.", "With two or more ligands on the atom, one search alone can miss a far lower form. ", "Molecules and crystals passed our check of the changes between like cases, against measured or tabulated enthalpies, which include the vibrations that these energies lack. r²SCAN+rVV10's mean errors, with their shares of the enthalpies' mean size, were 0.17 eV (5%) for 19 sublimations of halides, 0.10 eV (9%) for 13 gaseous dimers and adducts, 0.31 eV (33%) for 9 gas reactions that each exchange two to four F for Cl (half of it from InF₃ alone) and 0.33 eV (35%) for 4 reactions that form gaseous acetylacetonates. In the first two groups its values mostly lie above the enthalpies. On r²SCAN+rVV10's structures the four shares were 4, 8, 50 and 52% in HSE06-D3(BJ); 11, 10, 39 and 46% in rev-vdW-DF2; 43, 42, 41 and 53% in RPBE; 4, 5, 35 and 24% in ωB97M-V.", "Energies are electronic ones, extrapolated to no smearing, with no zero-point, thermal or entropy terms and no spin–orbit coupling. They hold for this slab and coverage, and the slab's size wasn't varied for this case.", "These are differences between minima. No barrier was calculated, nor any decomposition of the ligands, and each gas is the one written molecule, though some would condense or form larger ones."], "values": [{"quantity": "energy to take up the last ligand from its acid", "definition": "[the surface with 1 Cl on its Zn atom and 1 F fewer] + HCl → [the surface with 2 Cl on its Zn atom and 2 F fewer] + HF", "eV": {"r²SCAN+rVV10": -0.3, "HSE06-D3(BJ)": -0.38, "rev-vdW-DF2": -0.26, "RPBE": 0.03, "ωB97M-V": -0.27}, "agreement": "The 4 methods with dispersion agree on the sign, and span 0.12 eV, or 40% of r²SCAN+rVV10's value."}, {"quantity": "energy for the atom to leave with its ligands", "definition": "[the surface with 2 Cl on its Zn atom and 2 F fewer] → [the surface without its Zn atom and 2 F] + ZnCl₂", "eV": {"r²SCAN+rVV10": 3.27, "HSE06-D3(BJ)": 2.82, "rev-vdW-DF2": 2.43, "RPBE": 0.66, "ωB97M-V": 3.06}, "agreement": "The 4 methods with dispersion agree on the sign, and span 0.84 eV, or 26% of r²SCAN+rVV10's value. RPBE, without dispersion, has the same sign as r²SCAN+rVV10."}, {"quantity": "energy for the atom to leave as its plain halide", "definition": "[the starting surface] → [the surface without its Zn atom and 2 F] + ZnF₂", "eV": {"r²SCAN+rVV10": 4.03, "HSE06-D3(BJ)": 3.59, "rev-vdW-DF2": 3.09, "RPBE": 1.83, "ωB97M-V": 3.85}, "agreement": "The 4 methods with dispersion agree on the sign, and span 0.94 eV, or 23% of r²SCAN+rVV10's value. RPBE, without dispersion, has the same sign as r²SCAN+rVV10."}, {"quantity": "energy of the whole removal from this site", "definition": "[the starting surface] + 2 HCl → [the surface without its Zn atom and 2 F] + ZnCl₂ + 2 HF", "eV": {"r²SCAN+rVV10": 2.72, "HSE06-D3(BJ)": 2.14, "rev-vdW-DF2": 1.88, "RPBE": 0.61, "ωB97M-V": 2.5}, "agreement": "The 4 methods with dispersion agree on the sign, and span 0.84 eV, or 31% of r²SCAN+rVV10's value. RPBE, without dispersion, has the same sign as r²SCAN+rVV10."}, {"quantity": "energy of the vacancy's healing", "definition": "[the surface without its Zn atom and 2 F] → [the surface without its Zn atom and 2 F, with its other metal atoms free to change sites]", "eV": {"HSE06-D3(BJ)": -0.65, "rev-vdW-DF2": -0.64, "RPBE": -0.57, "ωB97M-V": -0.68}}, {"quantity": "energy of the whole removal from the bulk crystal", "definition": "[one Zn atom's share of the bulk crystal] + 2 HCl → ZnCl₂ + 2 HF", "eV": {"r²SCAN+rVV10": 1.54, "HSE06-D3(BJ)": 1.13, "rev-vdW-DF2": 0.96, "RPBE": 0.05, "ωB97M-V": 1.37}, "agreement": "The 4 methods with dispersion agree on the sign, and span 0.58 eV, or 38% of r²SCAN+rVV10's value. RPBE, without dispersion, has the same sign as r²SCAN+rVV10."}, {"quantity": "energy to take up the last ligand from another reagent", "definition": "[the surface with 1 Cl on its Zn atom and 1 F fewer] + SiCl₄ → [the surface with 2 Cl on its Zn atom and 2 F fewer] + SiFCl₃", "eV": {"r²SCAN+rVV10": -0.85, "HSE06-D3(BJ)": -0.82, "rev-vdW-DF2": -0.74, "RPBE": -0.43, "ωB97M-V": -0.79}, "agreement": "The 4 methods with dispersion agree on the sign, and span 0.11 eV, or 13% of r²SCAN+rVV10's value. RPBE, without dispersion, has the same sign as r²SCAN+rVV10."}, {"quantity": "energy of the whole removal from this site by that reagent", "definition": "[the starting surface] + 2 SiCl₄ → [the surface without its Zn atom and 2 F] + ZnCl₂ + 2 SiFCl₃", "eV": {"r²SCAN+rVV10": 1.63, "HSE06-D3(BJ)": 1.27, "rev-vdW-DF2": 0.92, "RPBE": -0.32, "ωB97M-V": 1.46}, "agreement": "The 4 methods with dispersion agree on the sign, and span 0.71 eV, or 44% of r²SCAN+rVV10's value. RPBE, without dispersion, has the opposite sign to r²SCAN+rVV10."}], "notes": ["In the search for the surface with 2 Cl on its Zn atom and 2 F fewer, the learned potential met a form 0.11 eV below its own lowest, in which a ligand was no longer bonded to the reacting atom, and which DFT didn't calculate. That form was passed over, so the state may be metastable.", "The energies of leaving and removal are to the vacancy at the atom's own site. Adding the energy of healing gives them once its neighbours have moved."], "states": {"about": "All of these are r²SCAN+rVV10's, unless a key names another method. An atom's number is its place in the cell, and a bonded neighbour is any atom within about 1.3 times the sum of the covalent radii. A slab's gap and edges are those of the whole thin slab at its k-points, surface states and underside included, so they aren't the material's own. Where a molecule has no bound empty level, its LUMO is a state of its box. The dipole is the whole cell's, and is positive where its positive end is on top. Numbers differ from state to state. Positions are those of the reacting atom, its ligands and their bonded neighbours, or of the atoms around a vacancy, with the vacuum along +z.", "each": [{"state": "the starting surface", "formula": "Zn₄₈F₉₆", "bonded_neighbours_Å": {"Zn43": "F87 1.96, F100 2.00, F120 2.00, F97 2.00, F123 2.00"}, "bonds_that_tie_it_to_the_surface_Å": {"Zn43": [1.96, 2.0, 2.0, 2.0, 2.0]}, "bader_charges_e": {"Zn43": 1.52}, "gap_eV": {"r²SCAN+rVV10": 3.79, "HSE06-D3(BJ)": 5.55}, "band_edges_from_the_vacuum_eV": {"r²SCAN+rVV10": {"highest_filled": -8.34, "lowest_empty": -4.55}, "HSE06-D3(BJ)": {"highest_filled": -9.63, "lowest_empty": -4.08}}, "dipole_e_Å": -0.05, "positions_Å": "Zn43 9.98 6.24 13.81; F87 9.83 6.24 11.85; F97 11.22 4.68 13.87; F100 11.22 7.80 13.88; F120 8.77 4.68 14.12; F123 8.77 7.80 14.12"}, {"state": "the surface with 1 Cl on its Zn atom and 1 F fewer", "formula": "Zn₄₈ClF₉₅", "other_starts_relaxed_by_dft_lie_higher_by_eV": [0.06, 0.06, 0.2], "bonded_neighbours_Å": {"Zn43": "F87 2.03, F97 2.06, F99 2.06, F119 2.07, F122 2.07, Cl144 2.58"}, "bonds_that_tie_it_to_the_surface_Å": {"Zn43": [2.03, 2.06, 2.06, 2.07, 2.07]}, "ligands'_bonds_to_metal_atoms_Å": ["Cl: Cl144–Zn22 2.42, Cl144–Zn24 2.42, Cl144–Zn43 2.58"], "rise_from_its_starting_place_Å": 0.07, "bader_charges_e": {"Zn43": 1.49, "Cl144": -0.61}, "gap_eV": {"r²SCAN+rVV10": 3.8, "HSE06-D3(BJ)": 5.41}, "dipole_e_Å": 0.04}, {"state": "the surface with 2 Cl on its Zn atom and 2 F fewer", "formula": "Zn₄₈Cl₂F₉₄", "other_starts_relaxed_by_dft_lie_higher_by_eV": [0.13, 0.47], "bonded_neighbours_Å": {"Zn43": "F97 2.00, F87 2.04, F99 2.08, F119 2.15, Cl144 2.34, Cl143 2.58"}, "bonds_that_tie_it_to_the_surface_Å": {"Zn43": [2.0, 2.04, 2.08, 2.15]}, "ligands'_bonds_to_metal_atoms_Å": ["Cl: Cl143–Zn22 2.39, Cl143–Zn24 2.40, Cl143–Zn43 2.58", "Cl: Cl144–Zn38 2.58, Cl144–Zn43 2.34, Cl144–Zn44 2.27"], "rise_from_its_starting_place_Å": 0.1, "bader_charges_e": {"Zn43": 1.42, "Cl143": -0.61, "Cl144": -0.56, "sum over the ligands": -1.17}, "gap_eV": {"r²SCAN+rVV10": 3.82, "HSE06-D3(BJ)": 5.43}, "band_edges_from_the_vacuum_eV": {"r²SCAN+rVV10": {"highest_filled": -8.28, "lowest_empty": -4.46}, "HSE06-D3(BJ)": {"highest_filled": -9.42, "lowest_empty": -3.99}}, "dipole_e_Å": 0.05, "positions_Å": "Zn22 13.28 4.60 13.91; Zn24 13.28 7.87 13.87; Zn38 6.62 7.80 14.01; Zn43 10.38 6.20 13.90; Zn44 10.05 9.42 13.79; F87 9.83 6.24 11.94; F97 11.28 4.47 13.46; F99 11.34 7.95 13.29; F119 8.87 4.69 14.18; Cl143 12.45 6.25 15.43; Cl144 9.01 7.78 14.97"}, {"state": "HCl", "formula": "HCl", "bonded_neighbours_Å": {"H1": "Cl2 1.28"}, "bader_charges_e": {"H1": 0.29, "Cl2": -0.29}}, {"state": "HF", "formula": "HF", "bonded_neighbours_Å": {"H1": "F2 0.92"}, "bader_charges_e": {"H1": 0.72, "F2": -0.72}}, {"state": "the surface without its Zn atom and 2 F", "formula": "Zn₄₇F₉₄", "other_starts_relaxed_by_dft_lie_higher_by_eV": [0.1, 0.11], "bonded_neighbours_Å": {"F86": "Zn15 1.92, Zn17 1.93", "F96": "Zn42 1.90, Zn22 1.92", "F99": "Zn24 1.90, Zn43 1.91", "F119": "Zn42 1.91, Zn36 1.92", "Zn43": "F128 1.88, F99 1.91, F90 1.99, F124 2.08, F102 2.10", "Zn36": "F131 1.91, F119 1.92, F121 1.96, F118 2.06, F120 2.14", "Zn38": "F128 1.93, F132 1.93, F131 1.95, F123 2.15, F122 2.17, F121 2.22", "Zn22": "F127 1.92, F96 1.92, F97 1.97, F94 2.00, F95 2.18"}, "gap_eV": {"r²SCAN+rVV10": 3.79, "HSE06-D3(BJ)": 5.56}, "dipole_e_Å": 0.13, "positions_Å": "Zn22 13.20 4.50 13.74; Zn36 6.74 4.86 13.82; Zn38 6.72 7.88 14.09; Zn43 10.00 9.27 13.84; F86 9.79 6.23 11.87; F96 11.29 4.52 13.95; F99 11.41 7.98 13.91; F119 8.34 4.06 14.52"}, {"state": "ZnCl₂", "formula": "ZnCl₂", "bonded_neighbours_Å": {"Zn1": "Cl3 2.05, Cl2 2.05"}, "bader_charges_e": {"Zn1": 1.09, "Cl2": -0.55, "Cl3": -0.55}, "homo_lumo_gap_eV": {"r²SCAN+rVV10": 5.9, "HSE06-D3(BJ)": 6.79}, "positions_Å": "Zn1 8.00 8.00 8.00; Cl2 9.57 6.68 8.10; Cl3 6.44 9.32 7.91"}, {"state": "ZnF₂", "formula": "ZnF₂", "bonded_neighbours_Å": {"Zn1": "F3 1.71, F2 1.71"}, "bader_charges_e": {"Zn1": 1.36, "F3": -0.68}}, {"state": "the surface without its Zn atom and 2 F, with its other metal atoms free to change sites", "formula": "Zn₄₇F₉₄", "other_starts_relaxed_by_dft_lie_higher_by_eV": [0.11], "bonded_neighbours_Å": {"Zn38": "F122 1.93, F86 1.97, F96 2.01, F120 2.03, F131 2.03", "F86": "Zn38 1.97, Zn15 2.03, Zn17 2.03", "F96": "Zn42 1.98, Zn38 2.01, Zn22 2.12", "F120": "Zn24 2.03, Zn43 2.03, Zn38 2.03", "Zn43": "F122 1.93, F90 1.97, F101 2.01, F120 2.03, F123 2.03", "Zn42": "F82 1.96, F96 1.98, F115 2.00, F93 2.01, F131 2.02", "Zn24": "F128 1.94, F127 1.94, F120 2.03, F98 2.03, F99 2.14, F97 2.14", "Zn36": "F119 1.88, F130 1.91, F117 2.01, F118 2.07, F131 2.07"}, "gap_eV": {"r²SCAN+rVV10": 3.79, "HSE06-D3(BJ)": 5.55}, "dipole_e_Å": 0.3}, {"state": "SiCl₄", "formula": "SiCl₄", "bonded_neighbours_Å": {"Si1": "Cl3 2.02, Cl2 2.02, Cl5 2.02, Cl4 2.02"}, "bader_charges_e": {"Si1": 3.03, "Cl5": -0.76}}, {"state": "SiFCl₃", "formula": "SiCl₃F", "bonded_neighbours_Å": {"Si1": "F2 1.57, Cl3 2.01, Cl4 2.01, Cl5 2.01"}, "bader_charges_e": {"Si1": 3.14, "F2": -0.86, "Cl5": -0.76}}]}, "run_times": ["r²SCAN+rVV10 relaxation in our DFT code, with the learned potential PET-MAD choosing the steps, 13 runs (141 to 144 atoms): 34 to 49 s each on 16 vCPUs (AMD EPYC).", "r²SCAN+rVV10 single point in our DFT code, with a search for lower electronic states, 13 runs (141 to 144 atoms): 64 to 95 s each on 16 vCPUs (AMD EPYC).", "search for low forms with the learned potential PET-MAD and D3(BJ), 6 runs (141 to 144 atoms): 1,253 to 4,785 s each on 16 vCPUs (AMD EPYC, Intel Xeon).", "search for low forms with the learned potential PET-MAD and D3(BJ), 2 runs (141 to 144 atoms): 1,988 to 2,667 s each on 32 vCPUs (AMD EPYC, Intel Xeon).", "rev-vdW-DF2 single point in our DFT code, with a search for lower electronic states, 5 runs (141 to 144 atoms): 45 to 59 s each on 16 vCPUs (AMD EPYC).", "RPBE single point in our DFT code, with a search for lower electronic states, 5 runs (141 to 144 atoms): 33 to 42 s each on 16 vCPUs (AMD EPYC).", "HSE06-D3(BJ) single point in our DFT code, with a search for lower electronic states, 4 runs (141 to 144 atoms): 16 to 18 s each on one H200.", "ωB97M-V single point in our DFT code, with a search for lower electronic states, 3 runs (141 to 144 atoms): 42 to 46 s each on one H200.", "ωB97M-V single point in our DFT code, with a search for lower electronic states, 2 runs (141 to 144 atoms): 42 to 46 s each on one H100.", "search for a molecule's low forms with the learned potential OrbMol-v2, 6 runs (2 to 5 atoms): 9 to 18 s each on 8 vCPUs (AMD EPYC).", "r²SCAN+rVV10 relaxation of a molecule in our DFT code, with the learned potential OrbMol-v2 choosing the steps, 6 runs (2 to 5 atoms): 12 to 17 s each on 16 vCPUs (AMD EPYC).", "r²SCAN+rVV10 single point of a molecule in our DFT code, with a search for lower electronic states, 6 runs (2 to 5 atoms): 30 to 41 s each on 8 vCPUs (AMD EPYC).", "rev-vdW-DF2 single point of a molecule in our DFT code, with a search for lower electronic states, 6 runs (2 to 5 atoms): 16 to 26 s each on 8 vCPUs (AMD EPYC).", "RPBE single point of a molecule in our DFT code, with a search for lower electronic states, 6 runs (2 to 5 atoms): 9 to 12 s each on 8 vCPUs (AMD EPYC).", "HSE06-D3(BJ) single point of a molecule in our DFT code, with a search for lower electronic states, 6 runs (2 to 5 atoms): 17 to 28 s each on 8 vCPUs (AMD EPYC).", "ωB97M-V single point of a molecule in our DFT code, with a search for lower electronic states, 6 runs (2 to 5 atoms): 60 to 99 s each on 8 vCPUs (AMD EPYC).", "HSE06-D3(BJ) single point in our DFT code, with a search for lower electronic states (141 atoms): 18 s on one H100.", "r²SCAN+rVV10 single point of the bulk crystal in our DFT code, with a search for lower electronic states (6 atoms): 3 s on 16 vCPUs (AMD EPYC).", "rev-vdW-DF2 single point of the bulk crystal in our DFT code, with a search for lower electronic states (6 atoms): 4 s on 16 vCPUs (AMD EPYC).", "RPBE single point of the bulk crystal in our DFT code, with a search for lower electronic states (6 atoms): 3 s on 16 vCPUs (AMD EPYC).", "HSE06-D3(BJ) single point of the bulk crystal in our DFT code, with a search for lower electronic states (6 atoms): 47 s on 16 vCPUs (AMD EPYC).", "ωB97M-V single point of the bulk crystal in our DFT code, with a search for lower electronic states (6 atoms): 15 s on one H200."]}